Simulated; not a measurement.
{"formula": "MgGeO3", "space_group": "Cmcm", "property": "point defect", "of": {"defect": "N on O's site", "site": ["O", "8f", 0, 0.3691, 0.5599]}, "method": {"name": "HSE06 supercell at one k-point, with the atoms held where r²SCAN left them after a search in PBEsol, and corrected for its size, with a higher spin's energy counted from its closed shell's by a second code", "program": "VASP 6.6.1, with our DFT code for the band gap and the permittivities, our DFT code for the energy of a higher spin against its closed shell, and pydefect 0.10.1 for the correction", "known_error": "Only two deep acceptors' levels were checked, which were 0.06 and 0.13 eV deeper than measured. None of those checks against measurement had a state whose energy was counted from its closed shell's by a second code, as one is here."}, "notes": ["The remaining notes are on the crystal's structure and ground state.", "The gap in r²SCAN is typically 20 to 30% too narrow, by our tests."], "caution": "Some of these results are doubtful; see the notes after them.", "values": {"host_band_gap_eV": 4.73, "stable_charges": null, "transition_levels": [{"charges": "+3/+2", "above_valence_band_eV": null, "below_conduction_band_eV": null}, {"charges": "+2/+1", "above_valence_band_eV": null, "below_conduction_band_eV": null}, {"charges": "+1/0", "above_valence_band_eV": 1.86, "below_conduction_band_eV": 2.87}, {"charges": "0/-1", "above_valence_band_eV": 2.57, "below_conduction_band_eV": 2.16}]}, "structure": {"cell": {"a": 2.809, "b": 9.342, "c": 6.931}, "sites": [["Mg", "4c", 0, 0.26, 0.25], ["Ge", "4a", 0, 0, 0], ["O", "4c", 0, 0.9169, 0.25], ["O", "8f", 0, 0.3691, 0.5599]], "relaxed_in": "r²SCAN", "starting_structure": "a calculated one from the Materials Project"}, "ground_state": {"method": "r²SCAN", "program": "our DFT code", "energy_above_hull_meV_per_atom": 140, "magnetic_order": "none"}, "notes_on_the_results": {"notes": ["Charges from +3 to −1 were calculated, in a supercell of 120 atoms whose images lie 10.9 Å apart. There, at one mean-value k-point, away from Γ, VASP relaxed 16 defect structures with PBEsol, and then, with r²SCAN, the best at each charge that the defect held. A relaxation stops, often at its first step in the second functional, once it is predicted to gain under 4 meV more in the first or 8 meV in the second, and that gain is counted. One that runs out of steps may have up to 50 meV left. The size correction (after Kumagai and Oba) uses a static permittivity of 11 to 36 by axis. Of two sites it is on the one that is lowest at a charge of −1, by 0.30 eV in PBEsol. Its other charges were started only there, and on another site its levels may differ.", "VASP then ran HSE06 on five of the defect's structures and on the perfect cell, with the atoms held. Those are the states that were stable in r²SCAN or might become so, and the hybrid hasn't tested any other charge. The valence-band top is the perfect cell's highest level, moved by r²SCAN's step from its k-point to the true top, and the gap of 4.7 eV is HSE06's by our DFT code.", "The level (+1/0) lies 1.86 eV above the valence-band top and 2.87 eV below the conduction-band bottom. (0/−1) lies 2.57 eV above the valence-band top and 2.16 eV below the conduction-band bottom.", "At a charge of −1, it has 2 Ge at 1.87 Å and 3 Mg at 2.20 Å, where O had 2 Ge at 1.91 Å and 3 Mg at 2.27 to 2.38 Å. At a charge of 0, with one unpaired electron and 75% of the atoms' spin on one N, it has 2 Ge at 1.94 Å and 2 Mg at 2.22 Å, where O had 2 Ge at 1.91 Å and 3 Mg at 2.27 to 2.38 Å (of which 1 Mg is now 2.71 Å away). At a charge of +1, it has 1 O at 1.55 Å, 2 Ge at 2.03 Å and 2 Mg at 2.16 Å, where O had 2 Ge at 1.91 Å and 3 Mg at 2.27 to 2.38 Å (of which 1 Mg is now 3.06 Å away), and lies 0.5 Å off the site. At a charge of +2, with one unpaired electron and 62% of the atoms' spin on one N, it has 1 O at 1.38 Å, 2 Ge at 2.05 Å and 2 Mg at 2.33 Å, where O had 2 Ge at 1.91 Å and 3 Mg at 2.27 to 2.38 Å (of which 1 Mg is now 3.09 Å away), and lies 0.5 Å off the site, and one O atom has moved 0.8 Å towards the defect's site. At a charge of +3, with two unpaired electrons and 75% of the atoms' spin on one N and one O, it has 1 O at 1.30 Å and 2 Mg at 2.32 Å, where O had 2 Ge at 1.91 Å and 3 Mg at 2.27 to 2.38 Å (of which 1 Mg is now 3.09 Å away and 2 Ge are now 2.21 Å away), and lies 0.5 Å off the site, and one O atom has moved 0.9 Å towards the defect's site.", "Where a closed shell's last filled and first empty orbitals lay close in energy and were at least partly localised, our DFT code relaxed it in r²SCAN both without spin and as a triplet. For the charge of +3, where they lay 0.34 eV apart, the triplet was then relaxed in VASP too, and there it lies 0.14 eV lower than the closed shell, and so takes its place. So the spin at +3 is unsure in r²SCAN. Our DFT code then ran HSE06 on both spins, each held at its own structure in r²SCAN. The higher spin's energy is VASP's for the closed shell plus our DFT code's difference, and its atoms' spins are our DFT code's, by Hirshfeld's partition. In HSE06 the triplet at +3 is 0.29 eV lower than the closed shell, and takes its place. No state with opposed spins and no net moment was sought.", "At a charge of +3, HSE06 leaves a force of 1.8 eV/Å, net of any in the perfect cell, on an atom, so that state might gain up to some tenths of an eV by relaxing.", "Each charge's spin was chosen at a k-point that splits degenerate levels, and in PBEsol unless another came close there or a triplet was run as above, so a higher one may be the true one. Only the nearest neighbours are listed, so longer bonds may be left out.", "In the study in r²SCAN, the last hole at a charge of +3 is bound hardly more deeply, if at all, than one that traps itself in the perfect crystal, which gains 0.98 eV with its self-interaction avoided. So it may belong or pass to the host, and that charge may not be stable. HSE06 often makes so wide a gap too narrow, by a few tenths of an eV or, in the widest, by over 2 eV, so levels may lie further from one edge or both than is given, and one just inside the true gap may be missed.", "With two or more holes, this defect may have a lower structure than the search found, since the atoms around it can then bond or move in more ways than were tried. So the values that this is likeliest to change aren't given, and the others are for the structures that were found.", "The remaining notes are on the crystal's structure and ground state.", "The crystal lies 140 meV per atom above another structure of this formula, a measured one (COD 9000963) in space group C2/c."]}, "run_times": {"this_property": ["Our DFT code, r²SCAN single point (10 atoms, 120 k-points): 8 s on 4 vCPUs (AMD EPYC).", "Our DFT code, HSE06 single point with band energies (10 atoms, 81 k-points, bands at 4 k-points): 24 s on 16 vCPUs (AMD EPYC).", "Our DFT code, r²SCAN single point with band energies (10 atoms, 300 k-points, bands at 4 k-points): 18 s on 4 vCPUs (AMD EPYC).", "Our DFT code, r²SCAN DFPT Γ-point phonons, permittivity and Born charges with their ground state (10 atoms, 120 k-points, further k-points of its own for the field's response): 12 s on 16 vCPUs (AMD EPYC).", "pydefect, finite-size charge corrections, 24 runs: 2 to 4 s each on 4 vCPUs, summing to 64 s.", "Our DFT code, r²SCAN relaxation of a supercell's atoms, to compare its spins, 2 runs (120 atoms, 1 k-point): 5.0 min (4 steps) and 13 min (spin-polarised, 6 steps) on 4 vCPUs (Intel Xeon).", "Our DFT code, HSE06 single point of a supercell, to compare its spins, 2 runs (120 atoms, 1 k-point): 5.0 min and 7.7 min (spin-polarised) on 4 vCPUs (Intel Xeon).", "Its runs, timed or not, include those on the perfect crystal, and the semilocal search for the defect's structures."]}}